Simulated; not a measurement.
{"formula": "Rb2VI4Cl2", "space_group": "C2/m", "property": "magnetic ordering temperature, exchange couplings and magnons", "method": {"name": "r²SCAN+U+rVV10 (U = 1 eV on V) fit to collinear orders' energies, with a classical Monte Carlo", "program": "The DFT code and UppASD 6.0.2", "known_error": "On oxides and fluorides with a U it was mostly too low, and came within a quarter of the measured ordering temperature for 7 of 9 in our first test but only 1 of 11 in a second, where it gave 0.1 to 2 times the measured one, and it was far too high for a ferromagnetic iodide."}, "notes": ["These values belong to the calculated collinear order, which may well not be the real one, and another order would have others.", "The couplings are from the energies of collinear orders, with the relaxed crystal held. 14 runs were made, in cells of up to 36 atoms. The k-meshes have 16 to 36 points.", "The Curie–Weiss temperature is much rougher than an ordering temperature, and can have the wrong sign where couplings compete.", "A coupling's neighbours are the number of such pairs that an atom of its first site has, on average.", "With the same couplings, quantum spins S would have mean-field and Curie–Weiss temperatures (S + 1)/S times as large as these classical ones.", "With a U the couplings and magnons may still be too strong. Classical spins order too low, which can hide that in the temperature.", "The values leave out spin–orbit coupling.", "The remaining notes are on the crystal's structure and ground state.", "In our tests on five chlorides and bromides, the gap in r²SCAN with a U was up to 1.5 eV too narrow.", "r²SCAN+U+rVV10 can choose the wrong magnetic order, or give one to a crystal that really has none.", "A U can give moments to a compound with one d electron that really has none, as it does the metal SrVO₃, and VO₂, whose ions really pair."], "caution": "Some of these results are doubtful; see the notes after them.", "structure": {"cell": {"a": 12.638, "b": 8.073, "c": 8.094, "beta": 130.18}, "sites": [["Rb", "4i", 0.2493, 0, 0.7848], ["V", "2a", 0, 0, 0], ["I", "8j", 0.024, 0.2426, 0.2653], ["Cl", "4i", 0.2308, 0, 0.2001]], "relaxed_in": "r²SCAN+U+rVV10 (U = 1 eV on V)", "starting_structure": "a calculated one, made by putting other elements into a structure from the Materials Project or the Crystallography Open Database and relaxing it with the learned potential PET-OMat"}, "values": {"neel_temperature_K": null, "mean_field_temperature_K": null, "curie_weiss_temperature_K": -2.4, "model_keeps_the_order": null, "magnon_bandwidth_meV": null, "mean_spins_with_what_they_induce_μB": {"V": 1.0}, "chief_couplings": [{"pair": "V–V", "distance_Å": 7.47, "neighbours": 4, "spins": "half opposed", "J_meV": 0.06}, {"pair": "V–V", "distance_Å": 8.07, "neighbours": 2, "spins": "opposed", "J_meV": -0.27}, {"pair": "V–V", "distance_Å": 8.09, "neighbours": 2, "spins": "opposed", "J_meV": -0.16}]}, "ground_state": {"method": "r²SCAN+U+rVV10", "program": "dft", "energy_above_hull_meV_per_atom": 82, "magnetic_order": "antiferromagnetic", "kind_of_order_is_decided_in_this_method": false}, "notes_on_the_results": {"notes": ["They are fitted to E = −Σ J e·e over pairs of unit vectors, so a positive J favours parallel spins. There are 4 couplings, out to 8.1 Å, which take in those of longer bonds. Of the couplings, 1 is too small to tell from none, and taken as none. The fit misses the energies by 0.05 meV per spin, where those energies span 1.0 meV per spin. So large a misfit could hide weak couplings that matter, so the results are rough.", "All of one atom's couplings add up to: V +0.86 meV. In such a sum each counts as positive where it favours this order. In the model, parallel spins lie 0.73 meV per spin above this order, with the structure held.", "Cooled in UppASD, the model ends in a spiral or canted state, 0.01 meV per spin below this order. That gain is 1.6% of the cooled state's energy. In that state the V–V pairs at 7.47 Å that are opposed in this order have a mean cosine of +0.13, and the V–V pairs at 7.47 Å that are parallel in this order have a mean cosine of +0.12. The gain is under twice what the fit misses its own energies by, so it doesn't show which state is really lower.", "In a classical Monte Carlo (UppASD) the cooled state orders at 1.6 K, against 3.3 K in mean field. Since that state isn't the collinear order that was calculated, neither of its temperatures is given as a value.", "The remaining notes are on the crystal's structure and ground state.", "The magnetic order is undecided, since the lowest states are too close to rank with confidence. The spins lie 7.5 Å or more apart and hardly couple, so they would be paramagnetic at all but the lowest temperatures."]}, "run_times": {"this_property": ["r²SCAN+U+rVV10 single point, 14 runs (spin-polarised): from 7 s (18 atoms, 36 k-points) to 58 s (36 atoms, 16 k-points) on 16 vCPUs, summing to 7.4 min.", "UppASD, classical Heisenberg Monte Carlo temperature scan with the model's ground state (2 spins and 8 couplings per cell, supercells of some thousands of spins): 70 s on 16 vCPUs (Intel Xeon).", "Together these used 2.3 vCPU-hours."]}}